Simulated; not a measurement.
{"formula": "Mg5HfPd6", "space_group": "Immm", "property": "Bader charges", "method": {"name": "r²SCAN, with Bader's analysis of the density", "program": "our DFT code", "known_error": "In our tests on over 100 crystals, our DFT code's and VASP's mean charges of an element differed by 0.01 e in the median, and by about 0.3 e at most, in perchlorates, where our DFT code's match a calculation with all the electrons."}, "notes": ["Sites are numbered by element in the order of the structure's list, and are given only where an element's atoms differ by 0.05 e or more.", "A Bader charge is not an oxidation state: in a salt it's usually smaller, and in an alloy it also counts how the atoms share the space.", "Our own script averages the atoms' charges, and gives any maximum of the density on a bond between two like atoms of a non-metal or metalloid to those atoms.", "Electrons between the atoms, as in an electride, count as an atom's unless the density has a maximum there.", "The values leave out spin–orbit coupling."], "structure": {"cell": {"a": 4.555, "b": 6.321, "c": 13.542}, "sites": [["Mg", "2a", 0, 0, 0], ["Mg", "4i", 0, 0, 0.3307], ["Mg", "4j", 0.5, 0, 0.1666], ["Hf", "2d", 0.5, 0, 0.5], ["Pd", "4h", 0, 0.2487, 0.5], ["Pd", "8l", 0, 0.2527, 0.1647]], "relaxed_in": "r²SCAN", "starting_structure": "a calculated one from the Alexandria database"}, "values": {"mean_charges_e": {"Mg": 1.58, "Hf": 1.69, "Pd": -1.6}, "charges_of_unlike_sites_e": {"Pd1": -1.56, "Pd2": -1.62}, "mean_basin_volumes_Å3": {"Mg": 5.6, "Hf": 13.4, "Pd": 25.6}}, "ground_state": {"method": "r²SCAN", "program": "our DFT code", "energy_above_hull_meV_per_atom": 0, "magnetic_order": "none"}, "run_times": {"this_property": ["Our DFT code, r²SCAN single point with Bader charges (12 atoms, 480 k-points): 15 s on 16 vCPUs (AMD EPYC)."]}}